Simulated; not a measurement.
{"film": "Mo", "face": "Mo(111)", "precursor": "Mo(PhEt)2", "co_reactants": ["HCOOH"], "abbreviations": {"PhEt": "ethylbenzene, C8H10"}, "about": "A calculated cycle of thermal atomic layer deposition (ALD), in growth on one face of the film itself, so it says nothing of nucleation on another material. Its values are calculated, and use a measurement only where they say so. The precursor and the process may never have been tried, and volatility wasn't calculated. * marks an adsorbed species, (g) a gas and (s) a solid. Formulas show which atoms are joined, and no multiple bonds.", "caveat": "In rev-vdW-DF2's tests of this slab with Cl, CO and an adatom, a finer k-mesh than the energies' moved an energy of adsorption by up to 0.03 eV (1.5%), a wider cell (where the site was the same) by 0.010 eV (0.6%), and more held layers by 0.06 eV (3.7%), where the percentages are of those energies' mean size.", "series": ["Thermal ALD on Mo(111) with HCOOH, in which the metal's precursor changes", "Thermal ALD on Mo(111) from Mo(PhEt)2, in which the co-reactant changes", "Thermal ALD from Mo(PhEt)2 and HCOOH, in which the film or its face changes"], "conditions": "Mo(PhEt)2 at 10 Pa for 2 s, then HCOOH at 100 Pa for 10 s, each followed by 5 s in vacuum.", "method": {"slab": "The slab was cut from the crystal at rev-vdW-DF2's lattice (a = 3.149 Å), and is 9.7 Å thick, with its lowest 50% of atoms held. In rev-vdW-DF2 its surface energy is 8% above that of the lowest face that was tried, (110).", "dft": "Plane-wave PAW DFT in our DFT code. Each adsorbed fragment and each step was calculated alone on a slab about 11 to 14 Å wide. Learned potentials proposed poses and paths, and rev-vdW-DF2 gave the structures and the adsorbates' harmonic vibrations. r²SCAN+rVV10, optB88-vdW and RPBE are single points on those. optB88-vdW is close kin to rev-vdW-DF2, so their agreement shows little. RPBE has no dispersion, and can leave a molecule unbound on those structures, which acts as a false barrier to its landing, so its kinetics means little for bulky precursors.", "network": "The steps were listed by rule: the loss of each ligand, the scissions of small fragments, chosen transfers of H and of ligands, and the ways to volatile products. A step outside that list may be faster. A metal complex or silane that any of our cycles doses is taken only in the pose in which it lands, even where a step makes it on the face. Some have a form that is lower by 0.2 to about 2 eV, so such a step can be far too slow. A larger ligand breaks down only by the one or two routes that a rough search with the learned potential PET-MAD found easiest, and takes H in one order. That choice matters: for one Ru precursor, adding other cycles' carbon fragments cut the growth 7 to 600 times, and the precursor's own deposition thousands of times.", "rates": "Harmonic transition-state theory, on the adsorbates' own modes less a saddle's lowest, with those under 50 cm⁻¹ raised to that, and ideal gases with their full entropy. There's no tunnelling, and equivalent paths count once. Diffusion and a molecule's landing in its adsorbed state are assumed to have no barrier. An atom joins or leaves a solid, with no barrier, as a bare adatom. On a flat face a lone one usually lies well above the solid, so the last ligand may leave more easily at a real step or island. A metal atom can also do so with one of the face's O, as at a kink, and in a further run with one halogen. Either can give etching, which may or may not be real. Where DFT's layers of a compound film's own elements, or of Al or Zn, gather into islands, atoms also pass straight between those and the solids, which can speed etching as well as growth, though a step's values are a lone adatom's. Other atoms first have to leave theirs.", "simulation": "Our own mean-field rate equations, with 15 sites a nm² and nothing fitted to measurements, ran from the clean face for up to 100 cycles. Residues can go on building up for thousands, so even a growth that isn't marked as still changing may later fall, or stop. By-products never return, one with a metal, Si or B but no C or H leaves no faster than its vapour pressure in that functional allows (where it isn't also a reactant, and the calculated solids and 100 Pa of O2 can make it up; RPBE's is often many powers of ten above the others', and can give false etching), and the face keeps its structure. In a cycle, residues stay on top and block the face, and a solid that their chemical potentials favour is only noted. The precursor was also run by itself, on the steps that all its cycles on this face share, and once more with its metal's carbides, nitrides, oxides and phosphides free to grow and one atomic layer of the film within reach. Any carbon of its own can also become graphite, with no barrier, in a third such run, and in no other. In those three its own O, and its N except on a nitride, are crowded as its other fragments are. No other solid has a surface of its own, so the model can miss the growth of an oxide that ends a real window. The cycles ended sooner only where they repeated exactly, or were very slow to integrate. Any others are marked as still changing if their deposit varied by over 5% plus 0.005 atoms a nm² in the last 30, unless they swing. A swing's mean can depend on the time steps. Bare foreign adatoms that are under 1e-20 a site name no solid, unless the face also holds islands of them, or bare carbon chains.", "crowding": "A fragment's binding weakens as in DFT's layers of it, or of one with the same two or more atoms other than H, and steeply beyond the densest, which a small cell can make too sharp for a large ligand. Any other, and NH3, is raised by the layer's spreading pressure times its van der Waals footprint, and if it's volatile by at most its binding. Any attraction in DFT's layers is left out, unless single atoms gather into islands. A gas with a calculated vapour pressure counts as volatile above 1e-4 Pa, a sharp switch that can itself start or stop the growth. Only this cycle's own layers lend their curves, so another cycle on this face may crowd the same fragment differently. A molecule that may lie on top of the layer takes almost no room, so one that evaporates slowly can pile up past a layer. A metal complex's saddle is raised as its reactants are, and any other by the mean of its two sides. There are no hydrogen bonds between unlike species, so NH3 and H2O are hindered too much. In 5678 of our rev-vdW-DF2 calculations of a fragment or a saddle in a layer of another, made after this rule was chosen, the mean rise was 0.52 eV, and 0.80 eV by this rule, whose mean error was 0.50 eV (77% of the rises' mean size). 40% of those layers were of O, CO, Cl or F, and 75% on pure metals. A full layer can jam, since a step's products need their whole size in it, which can give a false lack of growth. Growth can be very sensitive to those sizes: making one residue 7% smaller cut one cycle's a hundredfold, and giving fragments that differ only in H their own sizes, in place of one, moved some onsets by over 200 K, in several functionals alike. The model also assumes that H crowds only H, that bare metal atoms crowd only each other, that a co-reactant's own O, N, halogen, Si, B, Al or Zn species crowd only each other (but for O beside a halide or oxide precursor), and that all the rest crowd each other. In DFT's layers those groups do crowd each other. The assumption stands in for a real layer's defects and for reactions on top of it, so the groups' amounts can add up to more than a real face holds. One further run has a single group. Where a layer was calculated in two cells, and its lone fragment binds more strongly in the wider one than in the narrower, that gain is left out, as is any smaller repulsion."}, "checks_against_measurements": ["This model missed our pass mark against published processes (70% of each outcome right, and temperatures within 50 K, better than guessing their median and 75% in order). So did an earlier version, whose cases guided its changes. It ran at its own doses, on flat faces, and is fitted to no case, but wasn't built blind to any. Growth counted, self-limited or not, at any temperature that the paper tried, unless one foreign solid stayed favoured. The figures are rev-vdW-DF2's. Its new cases are too few for a pass. Of 6 processes that grew the metal, it grew it in 3, but all of those are just old cases with one more dose. In 6 that grew an oxide or a nitride, it grew no metal, but nothing else either. For 7 precursors, its temperatures of decomposition were a mean 219 K from the published ones (42% of the absolute temperature; +162 K with its sign), or 120 K (23%; +40 K) if their carbon can become graphite, against 85 K for guessing their median. Many of the published ones are only upper bounds, and one is disputed. On the old cases, which are no test of the changes, it grew the metal in 19 of the 24 that did (RPBE in 4, and rev-vdW-DF2 in 2 if every adsorbate crowds every other), and wrongly in 3 of the 11 that didn't. It was off by 78 K (16%; +58 K) in 18 lowest reported temperatures of growth, against 47 K for guessing, and by 267 K (50%; +255 K) in 8 of decomposition, or 126 K (24%; +37 K) with graphite, against 86 K. Temperatures outside 50 to 650 °C count as those ends, and without graphite 9 of the 15 precursors didn't decompose below 650 °C. Most of the processes that grew the metal burn the ligands of Ru, Rh or Ir, and none confirms the model's growth from a chloride, or of a silicide or an aluminide.", "The model also missed our pass mark on published processes for Co, Cu, Ni, Pt, W and four nitrides, with no silicide or aluminide among them. They were listed beforehand, but the model was then changed after runs on closely related cycles, and a few weren't calculated. In rev-vdW-DF2 it grew the metal in 13 of 15 that did (7 if every adsorbate crowds every other, and 4 in RPBE), though two of those were only a Cu precursor's own decomposition. The count stayed at 13 until more of nitrogen's steps were added, which made it 14, but that came after these results had been seen, so the gain is no test. It grew the metal in just 2 of 12 more that had been set aside as poorer tests. It grew a conducting nitride in 2 of 10 that did, and only from 450 °C. Of 28 that gave an oxide, another nitride or nothing, it wrongly grew the conductor in 11 (4 with that crowding), and nothing in 14. With O₂ or O₃ as the only co-reactant, all 12 processes of Co, Cu, Ni and W really gave oxides, but it gave the metal in 7. It was off by a mean 122 K (23% of the absolute temperature; +89 K with its sign) in 11 lowest reported temperatures of growth, most of all on the nitrides, against 79 K for guessing their median. In 11 temperatures of decomposition, many only bounds and none on Cu or Ni, it was off by 264 K (51%; +264 K), or 135 K (26%; +84 K) with graphite, against 66 K. Those figures count as 650 °C the 2 that didn't grow below that, and the 7 that didn't decompose (1 with graphite).", "Against the tabulated enthalpies of 26 whole reactions of 12 precursors (halides, carbonyls and RuO₄), for each molecule of precursor, the mean absolute error was 1.57 eV (47% of the mean size) in rev-vdW-DF2, 1.59 (47%) in r²SCAN+rVV10, 1.94 (57%) in optB88-vdW and 1.76 (52%) in RPBE. Every one was too far uphill in every method, so the methods' spread doesn't show this error. VASP repeated three of them in all but RPBE, and was a further 0.05 to 0.36 eV uphill (2% to 13% of the error). In rev-vdW-DF2, 93 differences between them of over 0.3 eV (5.1 on average) were 15% off, and 95% had the right sign. So rev-vdW-DF2 missed our pass mark (0.5 eV and 15%). For 3 that burn two precursors' ligands, the mean absolute error was 5.53 eV (8.9% of the mean size) in rev-vdW-DF2, 4.46 (7.1%) in r²SCAN+rVV10, 5.67 (9.1%) in optB88-vdW and 4.88 (7.8%) in RPBE. So rev-vdW-DF2 missed our pass mark (the same).", "Against 15 barriers of small molecules on Ru, Rh, Ir and NiAl, derived from measurements (three are those of functionals that match molecular beams, one of them RPBE), the mean absolute error was 0.41 eV (46% of the mean size) in rev-vdW-DF2, 0.50 (55%) in r²SCAN+rVV10, 0.35 (39%) in optB88-vdW and 0.16 (18%) in RPBE. On average rev-vdW-DF2 put the 7 from the gas 0.56 eV (77%) too low, the 5 splittings on the surface 0.29 eV (31%) too low and the 3 recombinations 0.28 eV (22%) too high. In rev-vdW-DF2, 29 differences between them of over 0.2 eV (0.87 on average) were 58% off, and 86% had the right sign. So rev-vdW-DF2 missed our pass mark (0.2 eV and 25%, with differences under 50% off and 85% right in sign). RPBE met it. Trends between faces are barely tested. No measured case had a halogen, a precursor or a large ligand, or was on Mo or a silicide.", "Against 9 binding energies of H, O and small molecules on Ru, Rh and Ir, derived from measurements, the mean absolute error was 0.33 eV (29% of the mean size) in rev-vdW-DF2, 0.49 (43%) in r²SCAN+rVV10, 0.33 (29%) in optB88-vdW and 0.29 (25%) in RPBE. In rev-vdW-DF2, all of them were too strong. RPBE's error is mostly that of NH₃ and two alkanes, which it binds too weakly or not at all. In rev-vdW-DF2, 7 differences between them of over 0.2 eV (0.61 on average) were 25% off, and 100% had the right sign. So rev-vdW-DF2 missed our pass mark (0.2 eV and 25%, with differences under 50% off and 85% right in sign). Trends between faces are barely tested. No measured case had a halogen, a precursor or a large ligand, or was on Mo or a compound."], "this_network": {"fragments": 60, "steps": {"with a saddle": 83, "with no saddle on their lowest proposed path": 2, "with an estimated top": 2, "dropped, since a fragment of theirs falls apart by itself": 1}, "layers": 12}, "how_steps_are_given": "Each functional's list is the reaction energy and the barrier (electronic, in eV), and log10 of the rate constant per second at 200, 300 and 400 °C. All are for the bare face, and count from reactants that lie apart, so crowding changes them. A rate is the constant times each reactant's coverage, and a landing's is for one site at its dose's pressure. The bonds and the prefactor are rev-vdW-DF2's, and the prefactor goes with the electronic barrier at 300 °C. The lists of fastest steps rank only scissions, chosen transfers and desorption, and not additions or most other reverse steps, which may be faster.", "cycle": {"simulation": "rev-vdW-DF2's at 300 °C", "outcome": "growth, with solid MoC favoured; the deposit rises steeply with a longer dose of Mo(PhEt)2, to several layers", "its last cycle's balance for each Mo atom, to two figures, without traces but with side reactions, which an endless supply of gas can make huge": "Mo(PhEt)2(g) + 53000 HCOOH(g) → Mo(s) + 0.57 PhEt(g) + 1.4 cyclo[C(CHCH2)CHCHCHCHCH](g) + 52000 CO2(g) + 490 CO(g) + 52000 H2(g) + 490 H2O(g)", "route": "One closed route along that cycle's net flows, for one unit of Mo. Others run beside it, so its net reaction needn't be the balance. On balance this route takes up no HCOOH.", "net": {"reaction": "Mo(PhEt)2(g) → Mo(s) + 2 cyclo[C(CHCH2)CHCHCHCHCH](g) + 2 H2(g)", "electronic energy, and free energy at 200, 300 and 400 °C with each gas at 1 bar, in eV": {"rev-vdW-DF2": [1.46, -1.24, -1.72, -2.19], "r²SCAN+rVV10": [1.77, -0.93, -1.41, -1.88], "optB88-vdW": [1.3, -1.4, -1.87, -2.35], "RPBE": [0.83, -1.88, -2.35, -2.82]}, "agreement": "The functionals agree on the sign at 300 °C, where they differ by up to 0.94 eV, or 51% of its mean size.", "by_other_methods": {"about": "Enthalpy at 298 K, partly from measurement. The gases and the solid's free atoms are in each method, in Gaussians, with rev-vdW-DF2's vibrations. The atoms condense by their elements' measured enthalpies of sublimation (CRC Handbook, 2000), and a compound forms from its elements in rev-vdW-DF2. It has no spin–orbit coupling, whose lowering of a heavy atom would put deposition further downhill. No rate or simulation uses it. Against the tabulated enthalpies of 12 reductions of gaseous halides and oxides by H₂, the mean absolute error was 0.46 eV (20% of the mean size) in ωB97M-V, 0.55 (23%) in ωB97M(2) and 0.35 (15%) in CCSD(T). So ωB97M-V missed our pass mark (0.5 eV and 15%). On the 26 reactions by which the slabs' methods were checked, the mean absolute error was 0.72 eV (21% of the mean size) in ωB97M-V, 0.85 (25%) in ωB97M(2) and 0.32 (9.4%) in CCSD(T). On the 3 that burn ligands, the mean absolute error was 1.68 eV (2.7% of the mean size) in ωB97M-V, 1.68 (2.7%) in ωB97M(2) and 0.32 (2.1%) in CCSD(T) (on the 1 that gave a value). No scored case had Rh or Ir.", "enthalpy_at_25_°C_eV": {"CCSD(T)": 1.08, "ωB97M-V": 0.65, "ωB97M(2)": 1.57}}}, "doses": [{"dose": "Mo(PhEt)2", "sum": "Mo(PhEt)2(g) → Mo(s) + 2 cyclo[C(CHCH2)CHCHCHCHCH](g) + 2 H2(g)", "steps": [{"step": "Mo(PhEt)2(g) → Mo(PhEt)2*", "rev-vdW-DF2": [-2.61, 0.0, 3.7, 3.6, 3.6], "r²SCAN+rVV10": [-3.02, 0.0, 3.7, 3.6, 3.6], "optB88-vdW": [-2.61, 0.0, 3.7, 3.6, 3.6], "RPBE": [0.31, 0.31, -3.7, -3.2, -2.9]}, {"step": "Mo(PhEt)2* → Mo(cyclo[C(CHCH3)CHCHCHCHCH])(PhEt)* + H*", "note": "Its top isn't a converged saddle, but is held where a learned potential's was.", "rev-vdW-DF2": [-3.34, 0.0, 13.0, 13.1, 13.1], "r²SCAN+rVV10": [-3.68, 0.0, 13.0, 13.1, 13.1], "optB88-vdW": [-3.11, 0.0, 13.0, 13.1, 13.1], "RPBE": [-2.86, 0.0, 13.0, 13.1, 13.1], "log10_prefactor": 13.1}, {"step": "Mo(cyclo[C(CHCH3)CHCHCHCHCH])(PhEt)* → Mo(PhEt)* + cyclo[C(CHCH3)CHCHCHCHCH]*", "rev-vdW-DF2": [-0.32, 0.48, 7.7, 8.6, 9.2], "r²SCAN+rVV10": [-0.33, 0.51, 7.4, 8.3, 9.0], "optB88-vdW": [-0.43, 0.43, 8.2, 9.0, 9.5], "RPBE": [-0.88, 0.43, 8.2, 9.0, 9.6], "bonds_at_the_saddle": "Mo–C 2.95 Å", "log10_prefactor": 12.8}, {"step": "Mo(PhEt)* → Mo(cyclo[C(CHCH3)CHCHCHCHCH])* + H*", "rev-vdW-DF2": [-0.24, 0.47, 9.0, 9.5, 9.9], "r²SCAN+rVV10": [-0.28, 0.45, 9.3, 9.7, 10.1], "optB88-vdW": [-0.24, 0.59, 7.8, 8.5, 9.0], "RPBE": [-0.04, 1.02, 3.2, 4.7, 5.8], "bonds_at_the_saddle": "C–H 1.48 Å", "log10_prefactor": 13.7}, {"step": "Mo(cyclo[C(CHCH3)CHCHCHCHCH])* → Mo* + cyclo[C(CHCH3)CHCHCHCHCH]*", "note": "Its lowest proposed path only rose, with no saddle, so the barrier is a lower bound for that path.", "rev-vdW-DF2": [0.23, 1.14, 1.5, 3.4, 4.8], "r²SCAN+rVV10": [0.22, 1.13, 1.6, 3.5, 4.9], "optB88-vdW": [0.25, 1.24, 0.4, 2.5, 4.0], "RPBE": [0.63, 1.66, -4.1, -1.1, 0.9], "log10_prefactor": 13.5}, {"step": "cyclo[C(CHCH3)CHCHCHCHCH]* → cyclo[C(CHCH2)CHCHCHCHCH]* + H*", "times": "2", "rev-vdW-DF2": [-0.31, 0.41, 10.6, 11.1, 11.4], "r²SCAN+rVV10": [-0.44, 0.42, 10.5, 11.0, 11.3], "optB88-vdW": [-0.23, 0.47, 10.0, 10.5, 11.0], "RPBE": [-0.13, 0.44, 10.3, 10.8, 11.2], "bonds_at_the_saddle": "C–H 1.54 Å", "log10_prefactor": 14.7}, {"step": "cyclo[C(CHCH2)CHCHCHCHCH]* → cyclo[C(CHCH2)CHCHCHCHCH](g)", "times": "2", "rev-vdW-DF2": [3.16, 3.16, -15.4, -9.3, -5.2], "r²SCAN+rVV10": [3.64, 3.64, -20.4, -13.5, -8.7], "optB88-vdW": [2.96, 2.96, -13.3, -7.6, -3.7], "RPBE": [1.12, 1.12, 6.3, 8.6, 10.1], "log10_prefactor": 18.4}, {"step": "2 H* → H2*", "times": "2", "rev-vdW-DF2": [0.9, 1.0, 2.9, 4.7, 6.0], "r²SCAN+rVV10": [1.05, 1.12, 1.6, 3.7, 5.1], "optB88-vdW": [0.91, 1.03, 2.6, 4.5, 5.8], "RPBE": [0.9, 1.0, 2.9, 4.7, 6.0], "bonds_at_the_saddle": "H–H 1.21 Å", "log10_prefactor": 13.5}, {"step": "H2* → H2(g)", "times": "2", "rev-vdW-DF2": [0.22, 0.22, 12.4, 12.7, 12.9], "r²SCAN+rVV10": [0.3, 0.3, 11.6, 12.0, 12.3], "optB88-vdW": [0.19, 0.19, 12.8, 13.0, 13.1], "RPBE": [0.03, 0.03, 13.0, 13.1, 13.1], "log10_prefactor": 14.7}, {"step": "Mo* → Mo(s)", "reaction_energy_eV": {"rev-vdW-DF2": -0.21, "r²SCAN+rVV10": -0.24, "optB88-vdW": -0.19, "RPBE": -0.17}}]}]}, "competing_reactions": {"fastest_steps_of_each_reactant_and_ligand": {"Mo(PhEt)2*": [{"step": "Mo(PhEt)2* → Mo(cyclo[C(CHCH3)CHCHCHCHCH])(PhEt)* + H*", "values": "as above"}, {"step": "Mo(PhEt)2* → Mo(PhEt)* + PhEt*", "rev-vdW-DF2": [-3.13, 0.15, 11.0, 11.3, 11.5], "r²SCAN+rVV10": [-3.42, 0.21, 10.3, 10.8, 11.1], "optB88-vdW": [-2.97, 0.1, 11.5, 11.7, 11.9], "RPBE": [-3.24, 0.05, 12.1, 12.2, 12.3], "bonds_at_the_saddle": "Mo–C 2.90 Å", "log10_prefactor": 12.6}, {"step": "Mo(PhEt)2* → Mo(PhEt)2(g)", "rev-vdW-DF2": [2.61, 2.61, -10.8, -5.8, -2.3], "r²SCAN+rVV10": [3.02, 3.02, -15.1, -9.3, -5.3], "optB88-vdW": [2.61, 2.61, -10.7, -5.7, -2.3], "RPBE": [-0.31, 0.0, 13.0, 13.1, 13.1], "log10_prefactor": 17.2}], "HCOOH*": [{"step": "HCOOH* → HCO* + OH*", "rev-vdW-DF2": [-0.77, 0.11, 12.4, 12.5, 12.6], "r²SCAN+rVV10": [-0.86, 0.14, 12.1, 12.3, 12.4], "optB88-vdW": [-0.74, 0.08, 12.7, 12.8, 12.9], "RPBE": [-0.73, 0.08, 12.7, 12.8, 12.9], "bonds_at_the_saddle": "C–O 1.86 Å", "log10_prefactor": 13.5}, {"step": "HCOOH* → COOH* + H*", "rev-vdW-DF2": [-0.33, 0.38, 9.8, 10.3, 10.7], "r²SCAN+rVV10": [-0.42, 0.37, 9.9, 10.4, 10.7], "optB88-vdW": [-0.3, 0.45, 9.0, 9.7, 10.2], "RPBE": [-0.36, 0.4, 9.5, 10.1, 10.5], "bonds_at_the_saddle": "C–H 1.31 Å", "log10_prefactor": 13.6}, {"step": "HCOOH* → HCOO* + H*", "rev-vdW-DF2": [-1.06, 0.5, 9.0, 9.6, 10.1], "r²SCAN+rVV10": [-1.19, 0.52, 8.8, 9.5, 9.9], "optB88-vdW": [-1.1, 0.6, 7.9, 8.8, 9.4], "RPBE": [-1.08, 0.61, 7.8, 8.7, 9.3], "bonds_at_the_saddle": "O–H 1.30 Å", "log10_prefactor": 14.0}, {"step": "HCOOH* → HCOOH(g)", "rev-vdW-DF2": [1.72, 1.72, -1.0, 2.1, 4.3], "r²SCAN+rVV10": [1.97, 1.97, -3.7, -0.1, 2.4], "optB88-vdW": [1.77, 1.77, -1.5, 1.7, 3.9], "RPBE": [0.9, 0.9, 7.7, 9.3, 10.4], "log10_prefactor": 17.3}], "PhEt*": [{"step": "PhEt* → cyclo[C(CHCH3)CHCHCHCHCH]* + H*", "rev-vdW-DF2": [-0.53, 0.26, 11.3, 11.6, 11.9], "r²SCAN+rVV10": [-0.59, 0.27, 11.2, 11.5, 11.8], "optB88-vdW": [-0.57, 0.3, 10.9, 11.3, 11.5], "RPBE": [-0.5, 0.33, 10.6, 11.0, 11.3], "bonds_at_the_saddle": "C–H 1.56 Å", "log10_prefactor": 13.9}, {"step": "PhEt* → PhEt(g)", "rev-vdW-DF2": [2.04, 2.04, -4.0, -0.1, 2.6], "r²SCAN+rVV10": [2.41, 2.41, -7.9, -3.3, -0.1], "optB88-vdW": [1.88, 1.88, -2.3, 1.3, 3.8], "RPBE": [0.08, 0.08, 13.0, 13.1, 13.1], "log10_prefactor": 17.9}]}, "the_precursor_alone": {"about": "One dose and purge of the precursor on the clean face at 400 °C, in rev-vdW-DF2's simulation.", "gases_given_off_less_taken_up_per_nm2": {"H2(g)": 9.9, "Mo(PhEt)2(g)": -2.1, "cyclo[C(CHCH2)CHCHCHCHCH](g)": 1.7, "PhEt(g)": 0.41}, "left_on_each_nm2": {"C2*": 2.2, "Mo*": 0.97}, "one_of_its_routes": "Mo(PhEt)2(g) → Mo(s) + 2 cyclo[C(CHCH2)CHCHCHCHCH](g) + 2 H2(g)", "steps": [{"step": "Mo(PhEt)2(g) → Mo(PhEt)2*", "values": "as above"}, {"step": "Mo(PhEt)2* → Mo(cyclo[C(CHCH3)CHCHCHCHCH])(PhEt)* + H*", "values": "as above"}, {"step": "Mo(cyclo[C(CHCH3)CHCHCHCHCH])(PhEt)* → Mo(PhEt)* + cyclo[C(CHCH3)CHCHCHCHCH]*", "values": "as above"}, {"step": "Mo(PhEt)* → Mo(cyclo[C(CHCH3)CHCHCHCHCH])* + H*", "values": "as above"}, {"step": "Mo(cyclo[C(CHCH3)CHCHCHCHCH])* → Mo* + cyclo[C(CHCH3)CHCHCHCHCH]*", "values": "as above"}, {"step": "cyclo[C(CHCH3)CHCHCHCHCH]* → cyclo[C(CHCH2)CHCHCHCHCH]* + H*", "times": "2", "values": "as above"}, {"step": "cyclo[C(CHCH2)CHCHCHCHCH]* → cyclo[C(CHCH2)CHCHCHCHCH](g)", "times": "2", "values": "as above"}, {"step": "2 H* → H2*", "times": "2", "values": "as above"}, {"step": "H2* → H2(g)", "times": "2", "values": "as above"}, {"step": "Mo* → Mo(s)", "values": "as above"}]}, "by_thermodynamics": {"about": "Each reactant's most favourable overall reaction by itself or with the film, whatever its rate, among the calculated solids and this network's gases, by rev-vdW-DF2's free energy at 300 °C.", "Mo(PhEt)2": {"reaction": "31 Mo(s) + Mo(PhEt)2(g) → 16 Mo2C(s) + 10 H2(g)", "electronic energy, and free energy at 200, 300 and 400 °C with each gas at 1 bar, in eV": {"rev-vdW-DF2": [-8.81, -16.41, -17.45, -18.54], "r²SCAN+rVV10": [-7.02, -14.62, -15.66, -16.75], "optB88-vdW": [-8.04, -15.63, -16.67, -17.76], "RPBE": [-4.61, -12.21, -13.25, -14.34]}, "agreement": "The functionals agree on the sign at 300 °C, where they differ by up to 4.20 eV, or 27% of its mean size."}, "HCOOH": {"reaction": "3 Mo(s) + HCOOH(g) → Mo2C(s) + MoO2(s) + H2(g)", "electronic energy, and free energy at 200, 300 and 400 °C with each gas at 1 bar, in eV": {"rev-vdW-DF2": [-2.92, -2.76, -2.68, -2.61], "r²SCAN+rVV10": [-3.05, -2.89, -2.81, -2.74], "optB88-vdW": [-3.18, -3.03, -2.95, -2.87], "RPBE": [-1.71, -1.56, -1.48, -1.4]}, "agreement": "The functionals agree on the sign at 300 °C, where they differ by up to 1.47 eV, or 59% of its mean size."}}, "decomposition_in_the_gas": {"method": "Single points in Gaussian bases in our DFT code, on PBE0-D3(BJ) structures, for the single steps that a search with the learned potential OrbMol-v2 found likeliest. Saddles have transition-state theory's rates, and bonds that break without one a ceiling, from rejoining at every collision. The rates are for 10 Pa of the vapour in 100 Pa of N2, and are forward ones alone, so less is lost where the products rejoin. Surfaces, chains and routes of several steps aren't counted, and can be far faster. Against 5 measured rates of silanes' and aluminium alkyls' eliminations at high pressure, the rates were off by a mean factor of 18.1 in ωB97M-V, 19.8 in PBE0-D3(BJ) and 86.0 in r²SCAN-D4. As free-energy barriers, in ωB97M-V, 8 differences between them of over 0.2 eV (0.68 on average) were 29% off, and 100% had the right sign. So ωB97M-V missed our pass mark (tenfold, with differences under 50% off and 85% right in sign). No transition metal's rate was checked, nor the slowing at low pressure. These rates aren't in the simulation.", "Mo(PhEt)2": {"fastest_at_400_°C": "Mo(PhEt)2 → Mo(cyclo[C(CH2)CHCHCHCHCH])(PhEt) + CH3", "log10 of a ceiling on the calculated channels' forward rate per second at 200, 300 and 400 °C": {"ωB97M-V": [-14.9, -8.8, -4.5], "PBE0-D3(BJ)": [-14.3, -8.4, -4.2], "r²SCAN-D4": [-11.4, -6.0, -2.1], "ωB97M(2)": [-17.5, -11.0, -6.4]}}, "HCOOH": {"fastest_at_400_°C": "HCOOH → H2O + CO", "log10 of the calculated channels' forward rate per second at 200, 300 and 400 °C": {"ωB97M-V": [-18.4, -13.1, -9.4], "PBE0-D3(BJ)": [-18.0, -12.8, -9.1], "r²SCAN-D4": [-16.7, -11.7, -8.2], "ωB97M(2)": [-18.3, -13.0, -9.3], "CCSD(T)": [-18.4, -13.1, -9.3]}}}}, "simulated_growth": {"about": "Simulated every 25 °C. Growth is the metal's atoms a nm² in the last cycle, and counts from 0.15. It's unlimited, as in chemical vapour deposition, if it's over 30 or if a dose of the precursor by itself still deposits over a quarter as much after 200 to 1,900 s of it, on the shared steps, which lack any traps or routes that this cycle's add. That deposit may then still be changing, by tenfold or more. What one reactant deposits otherwise is named at about that share, and etching is a net loss of the metal. Such rates assume an endless supply of gas. Self-limited growth needn't be saturated, since the cycle may clear the residues that stop a reactant by itself. A window is where growth is self-limited, the metal's share of the deposit is within 9 at.% of the film's, the precursor doesn't go on depositing with its residues, and no foreign solid is named. One is named only if it's favoured at the end of every dose (in unlimited growth, of the precursor's), among the elements and the incomplete set of compounds, nearly all binary, that were calculated. The face also has to hold over one atom a nm² of each of its foreign elements, even if only in whole ligands, so a solid may be favoured within a window too. Of several, the one that gains most for each of its atoms is named, though another may be more stable. Where the cycles swing, and no solid passes that test in all of them, one that passes it in over half of them is named. Wherever growth passed those tests as self-limited, up to five cycles were also run with the precursor's dose 100 times as long, and likewise with that of any co-reactant with Al or Zn. The precursor's part of a deposit is its metal, and that co-reactant's is all the rest. Unless that part was then under 4.5 atoms a nm², or under 7.5 times the usual growth, whole runs followed with the dose 10 and 100 times as long, and one that swings gives its mean. A rise from one length to the next is steep if each usual dose's length adds over 0.15 atoms a nm², and over a quarter of the usual growth. Growth doesn't count as self-limited where that part passes 45 atoms a nm² (80 for the precursor on a metal, with a co-reactant of Si or B, or with one of Al or Zn where the precursor alone deposits under 0.15) with or after a steep rise, even if it then levels off. Where the hundredfold dose gave under 45, but over 13.5 and over 22.5 times the usual growth, a dose 1,000 times as long was run too, which counts only if its own rise is steep. All those runs start from the clean face, which a longer dose can poison sooner, so a rise can be missed. The amounts are given up to 400 °C, and not for the further runs. All four functionals put every checked deposition from a halide, a carbonyl or RuO4 too far uphill, by about half of its enthalpy's mean size, so a lack of growth, or etching, may be false even where they agree.", "doubt": "At 475 to 525 °C in rev-vdW-DF2; 275 to 325, 500 and 550 °C in r²SCAN+rVV10; 500 °C in optB88-vdW the deposit rises in step with the precursor's dose, though the precursor alone deposits almost nothing. That run has only the shared steps, and may crowd the precursor's own O, N or Si differently, so either result may be false. As the precursor lands, a ligand already lets go of much of its hold on the metal, so its binding includes that, and its first barriers aren't those of the whole molecule. Whether a search finds such a form is partly chance, and can make similar precursors' binding differ by over 2 eV. The precursor's carbon has no sink in the model's main runs, so any that stays shuts the face, and limits the growth by assumption. A lack of deposition by the precursor alone, or a window's upper end, is therefore no sign that it's stable. In the other limit, if its carbon can also become graphite with no barrier, which may be too easy, the precursor alone first goes on depositing at 50 °C in rev-vdW-DF2. Only bare C atoms and chains become graphite, so any other fragments can jam the face, and delay that by over 100 K. Growth counts as self-limited at 125 °C in rev-vdW-DF2; 100 to 125 and 525 °C in r²SCAN+rVV10, though it's unlimited at a lower temperature. Only thresholds tell the two apart, so it may still rise in step with the dose. Near or below the simulated amounts of O*, DFT's layers rebuild the face or react, so their saturation is unsure, and a real face may go on reacting.", "rev-vdW-DF2": {"°C": [100, 150, 200, 250, 300, 350, 400], "Mo in a cycle": [28, 26], "Mo from the precursor alone, with no sink for its carbon": [0, 0, 0], "the same if its residues can form solids": [0, 0, 0, 0, 0, 0], "Mo from the precursor alone, if its residues can form solids, and its carbon graphite, with no barrier": [59, 75], "atoms a nm² in a cycle with longer doses of Mo(PhEt)2": {"150 °C, where a longer dose's amounts are still changing": {"times as long": [100], "Mo": [170, 310]}, "250 °C": {"times as long": [100], "Mo": [1800]}, "275 °C": {"times as long": [100], "Mo": [27, 230, 1800]}, "300 °C": {"times as long": [100], "Mo": [28, 230, 1700]}, "325 °C": {"times as long": [100], "Mo": [220, 1500]}, "350 °C": {"times as long": [100], "Mo": [200, 1500]}, "375 °C": {"times as long": [100], "Mo": [27, 190, 1400]}, "400 °C": {"times as long": [100], "Mo": [26, 190, 1200]}}, "still_changing_in_the_last_cycle": "75 to 100 and 150 °C", "where_the_layer_swings_from_cycle_to_cycle_so_that_the_last_ones'_mean_is_given": "225 °C", "C left in broken ligands by its first dose": [16, 16, 16, 16, 16, 16, 16]}, "r²SCAN+rVV10": {"outcomes": {"50 °C": "unlimited growth, with solid Mo2C favoured", "75 °C": "unlimited growth, with solid MoO2 favoured", "100 °C": "self-limited growth, with solid MoO2 favoured", "175 °C": "unlimited growth, with solid C favoured", "250 °C": "unlimited growth, with solid MoO2 favoured", "275 to 475 °C": "growth, with solid MoC favoured; the deposit rises steeply with a longer dose of Mo(PhEt)2, to several layers", "500 °C": "growth, with solid Mo2C favoured; the deposit rises steeply with a longer dose of Mo(PhEt)2, to several layers", "525 °C": "self-limited growth, with solid Mo2C favoured", "550 °C": "growth; the deposit rises steeply with a longer dose of Mo(PhEt)2, to several layers", "575 to 625 °C": "growth; the deposit rises steeply with a longer dose of Mo(PhEt)2, to several layers; the precursor by itself deposits more if its residues can form Mo2C", "650 °C": "growth; the deposit rises steeply with a longer dose of Mo(PhEt)2, to several layers; the precursor by itself deposits more if its residues can form MoC"}, "°C": [100, 150, 200, 250, 300, 350, 400], "Mo in a cycle": [0, 35, 26, 27, 30], "Mo from the precursor alone, with no sink for its carbon": [0.0096, 0, 0], "the same if its residues can form solids": [0, 0, 0, 0, 0], "Mo from the precursor alone, if its residues can form solids, and its carbon graphite, with no barrier": [87], "atoms a nm² in a cycle with longer doses of Mo(PhEt)2": {"125 °C, where a longer dose's amounts are still changing": {"times as long": [100], "Mo": [66, 160]}, "200 °C, where a longer dose's amounts are still changing": {"times as long": [100], "Mo": [58, 320]}, "225 °C": {"times as long": [100], "Mo": [170, 1400]}, "275 °C": {"times as long": [100], "Mo": [28, 190, 1600]}, "300 °C": {"times as long": [100], "Mo": [26, 190, 1700]}, "325 °C": {"times as long": [100], "Mo": [25, 1700]}, "350 °C": {"times as long": [100], "Mo": [27, 220, 1600]}, "375 °C": {"times as long": [100], "Mo": [1500]}, "400 °C": {"times as long": [100], "Mo": [30, 1500]}}, "still_changing_in_the_last_cycle": "100 to 150 and 200 °C", "earlier_cycles_that_did_grow_where_the_last_doesn't,_if_ten_or_more": {"150 °C": 34}, "C left in broken ligands by its first dose": [16, 16, 16, 16, 16, 16, 16]}, "optB88-vdW": {"°C": [100, 150, 200, 250, 300, 350, 400], "Mo in a cycle": [0, 63, 57, 38], "Mo from the precursor alone, with no sink for its carbon": [0, 0, 0, 0], "Mo from the precursor alone, if its residues can form solids, and its carbon graphite, with no barrier": [260], "atoms a nm² in a cycle with longer doses of Mo(PhEt)2": {"50 °C": {"times as long": [100], "Mo": [8.5]}, "125 °C, where a longer dose's amounts are still changing": {"times as long": [100], "Mo": [65, 8.0]}, "200 °C": {"times as long": [100], "Mo": [170, 1800]}}, "still_changing_in_the_last_cycle": "125 °C", "C left in broken ligands by its first dose": [18, 16, 16, 16, 16, 16, 16]}, "RPBE": {"outcomes": {"50 °C": "no growth of Mo, with solid MoO2 favoured", "75 to 100 °C": "no growth of Mo", "125 to 375 °C": "no growth of Mo, with solid Mo2C favoured", "400 °C": "no growth of Mo", "425 to 650 °C": "no growth of Mo, with solid Mo4O11 favoured"}, "°C": [100, 150, 200, 250, 300, 350, 400], "Mo in a cycle": [0, 0, 0, 0, 0, 0.0058, 0.022], "Mo from the precursor alone, with no sink for its carbon": [0, 0, 0, 0, 0.011, 0.014, 0.021], "Mo from the precursor alone, if its residues can form solids, and its carbon graphite, with no barrier": [0, 0, 0, 0, 0.011, 0.014, 0.021], "C left in broken ligands by its first dose": [0.0081, 0.014, 0.025, 0.042, 0.046, 0, 0], "at_400_°C_where_the_cycles_give_no_growth": {"left_on_each_nm2": {"Mo*": 1.9}, "most_limiting_step": "Mo(PhEt)2(g) → Mo(PhEt)2*, in the dose and purge of Mo(PhEt)2. Its barrier on the bare face is 0.31 eV. Made ten times faster both ways, it raises the growth a few cycles later from 0.022 to 0.041, the most of 36 tried that pile up no residue. Over the last 20 of 200 more cycles the mean growth is 0.041 with that haste, and 0.022 without."}}, "rev-vdW-DF2, if every adsorbate crowds every other": {"50 °C": "no growth of Mo, with solid C favoured", "75 °C": "no growth of Mo, with solid C favoured; the precursor by itself deposits more if its residues can form Mo2C", "125 to 350 °C": "no growth of Mo, with solid C favoured", "375 to 475 °C": "no growth of Mo, with solid MoO2 favoured", "500 to 625 °C": "no growth of Mo, with solid MoO2 favoured; the precursor by itself deposits more if its residues can form Mo2C", "650 °C": "no growth of Mo, with solid MoO2 favoured; the precursor by itself deposits more if its residues can form MoC"}}, "one_simulated_cycle": {"about": "Cycle 18 of rev-vdW-DF2's simulation at 300 °C, on each nm². Only the largest amounts are given.", "doses": [{"dose": "Mo(PhEt)2", "gases_given_off_less_taken_up": {"H2(g)": 41, "cyclo[C(CHCH2)CHCHCHCHCH](g)": 40, "Mo(PhEt)2(g)": -28, "PhEt(g)": 16, "CO2(g)": 0.3, "CO(g)": 0.13}, "left_after_its_purge": {"O*": 11, "C2*": 5.7, "Mo*": 0.52, "CCCHCHCC*": 0.093}}, {"dose": "HCOOH", "gases_given_off_less_taken_up": {"HCOOH(g)": -1500000, "H2(g)": 1500000, "CO2(g)": 1500000, "CO(g)": 14000, "H2O(g)": 14000}, "left_after_its_purge": {"O*": 12, "C2*": 5.4, "Mo*": 0.52, "C*": 0.2, "CO2*": 0.14}}]}, "simulated_window_up_to_400_°C": {"rev-vdW-DF2": "none", "r²SCAN+rVV10": "none", "optB88-vdW": "none", "RPBE": "none", "agreement": "No functional has one.", "rev-vdW-DF2, if every adsorbate crowds every other": "none", "self-limited growth, without the window's other conditions": {"rev-vdW-DF2": "125 °C", "r²SCAN+rVV10": "100 to 125 °C", "optB88-vdW": "50 °C", "RPBE": "none"}}}